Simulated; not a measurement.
{"formula": "La2SbP", "space_group": "P4/mmm", "property": "orbital make-up of the electronic states", "method": {"name": "r²SCAN+rVV10, with Löwdin's projections of the states", "program": "our DFT code", "known_error": "In our tests on 61 crystals, our DFT code and VASP agreed within 0.05 eV on a centre and 1 point on a share nine times in ten, but another choice of orbitals often changes a share by 10 to 60% of itself, and typically moves a centre by 0.1 eV, or by 0.3 for an early metal's d and 0.7 for a metal's p."}, "notes": ["Our DFT code projects the states on free atoms' orbitals, made orthogonal by Löwdin's method, and our own script averages over energy, so counts and shares are approximate.", "A shell's centre is the mean energy of the middle 80% of its filled states, over all its element's atoms, and its marks are the means around their 10% and 90% points. Its count includes its share of the bonds, so a formally empty shell has one too.", "Energies are from the Fermi level, and states are counted down to −12 eV, or −17 for La 5d, Sb 5s, Sb 5p and P 3p. A shell may have gaps between its marks, so its centre is a mean and needn't be a level. Weight in a distant band can pull a mark far out, and the centre too.", "Densities of states are of both spins, and are converged to about 5%, except beside narrow peaks and in dips. Those at the Fermi level are averaged over about 0.1 eV, so beside a steep edge they take in its tail.", "The rest of the states lies in shells that aren't named, such as most elements' outer s, or in no orbital, as between the atoms. Most metals' empty p shells aren't projected on, so their neighbours' counts and shares take in part of that weight.", "The d shell of La is wide enough to take in part of the neighbours' states, so its weight in the filled states and at the Fermi level can be too high.", "The f shell of La is empty in the free atom, so its count is mixed in from other states, and its weight in the filled states and at the Fermi level depends much on the projection.", "These states are calculated without spin–orbit coupling, which would split Sb 5p."], "caution": "The crystal's structure or ground state is in some doubt; see the notes after the results.", "values": {"filled_shells": {"La 5d": {"electrons_per_atom": 1.9, "centre_eV": null, "lower_mark_eV": null, "upper_mark_eV": -0.9}, "La 4f": {"electrons_per_atom": 0.2, "centre_eV": -1.16, "lower_mark_eV": -4.0, "upper_mark_eV": -0.5}, "Sb 5s": {"electrons_per_atom": 1.5, "centre_eV": -8.47, "lower_mark_eV": -8.9, "upper_mark_eV": -7.9}, "Sb 5p": {"electrons_per_atom": 3.8, "centre_eV": -1.71, "lower_mark_eV": -3.9, "upper_mark_eV": -0.8}, "P 3p": {"electrons_per_atom": 4.0, "centre_eV": -1.46, "lower_mark_eV": -2.5, "upper_mark_eV": -0.8}}, "states_at_the_fermi_level_per_eV_per_atom": 0.038, "mean_states_per_eV_per_atom_in_ranges_from_the_fermi_level": {"−1.5 to 0 eV": 1.01, "−0.3 to 0 eV": 0.069, "0 to 0.3 eV": 0.044, "0 to 1.5 eV": 0.24}, "shares_at_the_fermi_level_percent": {"La 5d": 37, "Sb 5p": 30, "P 3p": 19, "La 4f": 12, "the rest": 2}, "states_at_the_fermi_level_per_eV_per_atom_of_its_element": {"La 5d": 0.028, "La 4f": 0.009, "Sb 5s": 0.0, "Sb 5p": 0.046, "P 3p": 0.029}}, "structure": {"cell": {"a": 4.459, "c": 6.315}, "sites": [["La", "1a", 0, 0, 0], ["La", "1d", 0.5, 0.5, 0.5], ["Sb", "1b", 0, 0, 0.5], ["P", "1c", 0.5, 0.5, 0]], "relaxed_in": "r²SCAN+rVV10", "starting_structure": "a calculated one from the Alexandria database"}, "ground_state": {"method": "r²SCAN+rVV10", "program": "our DFT code", "energy_above_hull_meV_per_atom": 93, "magnetic_order": "none"}, "notes_on_the_results": {"notes": ["Part of La 5d lies far down, among the s bands, which pull its lower mark down to −7.7 eV, and can pull its centre too, which comes out at −2.14 eV, so neither is given as a value.", "Within 1.5 eV of the Fermi level the density of states, per eV and atom and averaged over about 0.1 eV, is highest (2.93) at −1.45 eV. It stays above half of that from −1.73 to −1.12 eV, which reaches beyond those 1.5 eV. Within 1.5 eV of the Fermi level it is lowest (0.022) at +0.05 eV.", "The remaining notes are on the crystal's structure and ground state.", "The ground state's bands, in r²SCAN+rVV10, touch or overlap only slightly, and that functional can close a real gap."]}, "run_times": {"this_property": ["Our DFT code, r²SCAN+rVV10 single point with density of states (4 atoms, 384 k-points, 2,475-point k-mesh for the density of states): 65 s on 4 vCPUs (Intel Xeon)."]}}